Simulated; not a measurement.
{"series": "Ions by the loss of O from WO2(NMe2)ₙ, in the gas", "what_changes": "the number of NMe2 ligands, n", "about": "These values are gathered from the members' own records, and the series may have further members that aren't given here. A pair of members is compared in the methods that have both. The methods disagree on it if two put it in opposite orders, each by more than any stated margin, and it's otherwise too close to tell if one is within that margin. Signs are counted likewise. A percentage is null where the mean size is within the margin. Agreement between methods doesn't show that they're right.", "quantities": [{"quantity": "the threshold at 0 K of dissociative attachment, with the electron on what is lost, in eV", "methods_and_checks": ["A threshold is the least energy that an electron has to bring for the parts at rest, with no barrier or resonance calculated, and a negative one means that the step gives out energy. Single points in PySCF, in a triple-zeta basis with diffuse functions (quadruple zeta for CCSD(T)), on ωB97X-D3(BJ) structures, with a shared spin–orbit shift and, unless the value is vertical, zero-point energy. A member may never have been made. Each ion has the lowest form that any start reached. Other isomers weren't searched for, and may lie lower. Thresholds of attachment aren't checked against measurements."], "members": [{"member": "e⁻ + WO2 → WO + O⁻", "note": "The methods disagree on the spin of WO: the singlet is lower in r²SCAN-D4, by up to 0.03 eV. The relaxed WO is taken as the triplet in every method. In ωB97M-V, WO2 is a mixture of spins (⟨S²⟩ is 0.44, against 0.00 for a pure singlet), and no energy is corrected for that.", "ωB97M-V": 5.09, "PBE0-D3(BJ)": 5.38, "r²SCAN-D4": 5.84, "B2GP-PLYP-D3(BJ)": 5.51, "CCSD(T)": 5.32}, {"member": "e⁻ + WO2(NMe2) → WO(NMe2) + O⁻", "ωB97M-V": 5.98, "PBE0-D3(BJ)": 5.98, "r²SCAN-D4": 6.22, "B2GP-PLYP-D3(BJ)": 6.36, "CCSD(T)": 6.17}, {"member": "e⁻ + WO2(NMe2)2 → WO(NMe2)2 + O⁻", "ωB97M-V": 5.56, "PBE0-D3(BJ)": 5.76, "r²SCAN-D4": 5.95, "B2GP-PLYP-D3(BJ)": 5.91}], "agreement": {"margin": 0.05, "all methods": {"on_each_member's_sign": {"agree": 3, "disagree": 0}, "on_each_pair's_order": {"agree": 3, "disagree": 0}}, "PBE0-D3(BJ) against ωB97M-V": {"on_each_member's_sign": {"agree": 3, "disagree": 0}, "on_each_pair's_order": {"agree": 3, "disagree": 0}, "mean_difference": 0.163, "mean_absolute_difference_as_percent_of_the_mean_size": 2.9, "mean_absolute_difference_in_changes_between_members_as_percent_of_their_mean_size": 32.6}, "r²SCAN-D4 against ωB97M-V": {"on_each_member's_sign": {"agree": 3, "disagree": 0}, "on_each_pair's_order": {"agree": 3, "disagree": 0}, "mean_difference": 0.46, "mean_absolute_difference_as_percent_of_the_mean_size": 8.3, "mean_absolute_difference_in_changes_between_members_as_percent_of_their_mean_size": 57.3}, "B2GP-PLYP-D3(BJ) against ωB97M-V": {"on_each_member's_sign": {"agree": 3, "disagree": 0}, "on_each_pair's_order": {"agree": 3, "disagree": 0}, "mean_difference": 0.383, "mean_absolute_difference_as_percent_of_the_mean_size": 6.9, "mean_absolute_difference_in_changes_between_members_as_percent_of_their_mean_size": 7.9}, "CCSD(T) against ωB97M-V": {"on_each_member's_sign": {"agree": 2, "disagree": 0}, "on_each_pair's_order": {"agree": 1, "disagree": 0}, "mean_difference": 0.21, "mean_absolute_difference_as_percent_of_the_mean_size": 3.8, "mean_absolute_difference_in_changes_between_members_as_percent_of_their_mean_size": 4.5}}}, {"quantity": "the threshold at 0 K of dissociative ionisation, in eV", "methods_and_checks": ["A threshold is the least energy that an electron has to bring for the parts at rest, with no barrier or resonance calculated, and a negative one means that the step gives out energy. Single points in PySCF, in a triple-zeta basis with diffuse functions (quadruple zeta for CCSD(T)), on ωB97X-D3(BJ) structures, with a shared spin–orbit shift and, unless the value is vertical, zero-point energy. A member may never have been made. Each ion has the lowest form that any start reached. Other isomers weren't searched for, and may lie lower. The check that follows covers only the members that are marked as within it. On 16 measured thresholds of dissociative ionisation (of halomethanes, three hydrides and three carbonyls), ωB97M-V is off by a mean of 0.25 eV (2.1%), which passes the limit of 3% that was set beforehand, as do its trends."], "members": [{"member": "e⁻ + WO2 → WO⁺ + O + 2 e⁻", "note": "CCSD(T) is unsure, since its triples move it by 0.71 eV for this value. In ωB97M-V, WO2 is a mixture of spins (⟨S²⟩ is 0.44, against 0.00 for a pure singlet), and no energy is corrected for that.", "ωB97M-V": 14.63, "PBE0-D3(BJ)": 14.49, "r²SCAN-D4": 14.91, "B2GP-PLYP-D3(BJ)": 14.77, "CCSD(T)": 14.68}, {"member": "e⁻ + WO2(NMe2) → WO(NMe2)⁺ + O + 2 e⁻", "note": "The methods disagree on the spin of WO(NMe2)⁺: the triplet is lower in PBE0-D3(BJ) and r²SCAN-D4, by up to 0.11 eV. The relaxed WO(NMe2)⁺ is taken as the singlet in every method. In ωB97M-V, WO(NMe2)⁺ is a mixture of spins (⟨S²⟩ is 0.53, against 0.00 for a pure singlet), and no energy is corrected for that.", "ωB97M-V": 14.64, "PBE0-D3(BJ)": 14.59, "r²SCAN-D4": 14.82, "B2GP-PLYP-D3(BJ)": 14.7, "CCSD(T)": 14.66}, {"member": "e⁻ + WO2(NMe2)2 → WO(NMe2)2⁺ + O + 2 e⁻", "ωB97M-V": 13.47, "PBE0-D3(BJ)": 13.35, "r²SCAN-D4": 13.56, "B2GP-PLYP-D3(BJ)": 13.57}], "agreement": {"margin": 0.05, "all methods": {"on_each_member's_sign": {"agree": 3, "disagree": 0}, "on_each_pair's_order": {"agree": 2, "disagree": 1}}, "PBE0-D3(BJ) against ωB97M-V": {"on_each_member's_sign": {"agree": 3, "disagree": 0}, "on_each_pair's_order": {"agree": 2, "disagree": 0, "too_close_to_tell": 1}, "mean_difference": -0.103, "mean_absolute_difference_as_percent_of_the_mean_size": 0.7, "mean_absolute_difference_in_changes_between_members_as_percent_of_their_mean_size": 7.7}, "r²SCAN-D4 against ωB97M-V": {"on_each_member's_sign": {"agree": 3, "disagree": 0}, "on_each_pair's_order": {"agree": 2, "disagree": 0, "too_close_to_tell": 1}, "mean_difference": 0.183, "mean_absolute_difference_as_percent_of_the_mean_size": 1.3, "mean_absolute_difference_in_changes_between_members_as_percent_of_their_mean_size": 16.2}, "B2GP-PLYP-D3(BJ) against ωB97M-V": {"on_each_member's_sign": {"agree": 3, "disagree": 0}, "on_each_pair's_order": {"agree": 2, "disagree": 0, "too_close_to_tell": 1}, "mean_difference": 0.1, "mean_absolute_difference_as_percent_of_the_mean_size": 0.7, "mean_absolute_difference_in_changes_between_members_as_percent_of_their_mean_size": 6.8}, "CCSD(T) against ωB97M-V": {"on_each_member's_sign": {"agree": 2, "disagree": 0}, "on_each_pair's_order": {"agree": 0, "disagree": 0, "too_close_to_tell": 1}, "mean_difference": 0.035, "mean_absolute_difference_as_percent_of_the_mean_size": 0.2, "mean_absolute_difference_in_changes_between_members_as_percent_of_their_mean_size": null}}}, {"quantity": "the threshold at 0 K of dissociative attachment, with the electron on what remains, in eV", "methods_and_checks": ["A threshold is the least energy that an electron has to bring for the parts at rest, with no barrier or resonance calculated, and a negative one means that the step gives out energy. Single points in PySCF, in a triple-zeta basis with diffuse functions (quadruple zeta for CCSD(T)), on ωB97X-D3(BJ) structures, with a shared spin–orbit shift and, unless the value is vertical, zero-point energy. A member may never have been made. Each ion has the lowest form that any start reached. Other isomers weren't searched for, and may lie lower. Thresholds of attachment aren't checked against measurements."], "members": [{"member": "e⁻ + WO2 → WO⁻ + O", "note": "In ωB97M-V, WO2 is a mixture of spins (⟨S²⟩ is 0.44, against 0.00 for a pure singlet), and no energy is corrected for that.", "ωB97M-V": 5.57, "PBE0-D3(BJ)": 5.7, "r²SCAN-D4": 6.16, "B2GP-PLYP-D3(BJ)": 6.05, "CCSD(T)": 5.78}, {"member": "e⁻ + WO2(NMe2) → WO(NMe2)⁻ + O", "note": "The methods disagree on the spin of WO(NMe2)⁻: the singlet is lower in r²SCAN-D4, by up to 0.02 eV. The relaxed WO(NMe2)⁻ is taken as the triplet in every method.", "ωB97M-V": 6.2, "PBE0-D3(BJ)": 6.37, "r²SCAN-D4": 6.85, "B2GP-PLYP-D3(BJ)": 6.6, "CCSD(T)": 6.36}, {"member": "e⁻ + WO2(NMe2)2 → WO(NMe2)2⁻ + O", "ωB97M-V": 6.71, "PBE0-D3(BJ)": 6.84, "r²SCAN-D4": 7.19, "B2GP-PLYP-D3(BJ)": 7.12}], "agreement": {"margin": 0.05, "all methods": {"on_each_member's_sign": {"agree": 3, "disagree": 0}, "on_each_pair's_order": {"agree": 3, "disagree": 0}}, "PBE0-D3(BJ) against ωB97M-V": {"on_each_member's_sign": {"agree": 3, "disagree": 0}, "on_each_pair's_order": {"agree": 3, "disagree": 0}, "mean_difference": 0.143, "mean_absolute_difference_as_percent_of_the_mean_size": 2.3, "mean_absolute_difference_in_changes_between_members_as_percent_of_their_mean_size": 3.5}, "r²SCAN-D4 against ωB97M-V": {"on_each_member's_sign": {"agree": 3, "disagree": 0}, "on_each_pair's_order": {"agree": 3, "disagree": 0}, "mean_difference": 0.573, "mean_absolute_difference_as_percent_of_the_mean_size": 9.3, "mean_absolute_difference_in_changes_between_members_as_percent_of_their_mean_size": 14.9}, "B2GP-PLYP-D3(BJ) against ωB97M-V": {"on_each_member's_sign": {"agree": 3, "disagree": 0}, "on_each_pair's_order": {"agree": 3, "disagree": 0}, "mean_difference": 0.43, "mean_absolute_difference_as_percent_of_the_mean_size": 7.0, "mean_absolute_difference_in_changes_between_members_as_percent_of_their_mean_size": 7.0}, "CCSD(T) against ωB97M-V": {"on_each_member's_sign": {"agree": 2, "disagree": 0}, "on_each_pair's_order": {"agree": 1, "disagree": 0}, "mean_difference": 0.185, "mean_absolute_difference_as_percent_of_the_mean_size": 3.1, "mean_absolute_difference_in_changes_between_members_as_percent_of_their_mean_size": 7.9}}}]}